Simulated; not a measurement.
{"material": "amorphous Zr₆₇La₂₅Ta₈ oxide", "nominal_atomic_percent": {"La": 8.58, "O": 65.69, "Ta": 2.74, "Zr": 22.98}, "how_its_cells_were_made": "The learned potential PET-MAD-S 1.6 cooled 6 melts of about 100 atoms (starting temperature 3300 to 4400 K) at 73 to 96 K/ps, with its pressure corrected to DFT's, to 45% of their starting temperature, and then to 300 K in a few ps. VASP, in r²SCAN+rVV10 without spin, then relaxed each glass's atoms and volume at 0 K. Springs kept the hot anions from pairing. So fast a quench leaves more disorder than a real glass has, and the composition may really crystallise or unmix.", "cell": "Number 5 of 6. One cell's values scatter about the glass's.", "atoms_in_the_cell": {"La": 9, "O": 67, "Ta": 3, "Zr": 23}, "structure": {"method": "A learned potential's quench, last relaxed in r²SCAN+rVV10 by our DFT code.", "cubic_cell_side_angstrom": 11.175, "positions_angstrom": {"La": [[9.7, 1.92, 10.26], [4.39, 9.4, 1.34], [1.14, 4.47, 9.86], [4.72, 4.03, 9.46], [10.16, 7.83, 4.4], [6.95, 10.05, 4.43], [3.12, 0.69, 9.24], [0.92, 2.71, 6.82], [5.69, 3.18, 5.66]], "O": [[8.75, 0.57, 4.17], [1.33, 0.55, 7.75], [9.66, 2.98, 6.31], [7.12, 8.69, 0.71], [0.03, 0.95, 5.45], [7.91, 7.43, 4.51], [9.74, 10.67, 10.31], [11.1, 2.8, 8.88], [5.14, 0.05, 2.99], [8.48, 6.17, 0.79], [1.88, 4.36, 5.43], [3.3, 9.24, 3.44], [6.33, 5.84, 10.48], [5.97, 3.32, 0.5], [1.75, 4.87, 2.48], [9.8, 3.0, 3.6], [8.76, 9.11, 2.7], [6.44, 5.76, 2.7], [7.47, 4.89, 5.71], [2.75, 3.77, 8.08], [3.54, 7.45, 7.92], [3.1, 7.02, 5.16], [6.99, 9.72, 6.86], [0.72, 8.16, 6.14], [3.67, 2.52, 2.22], [10.27, 5.86, 6.07], [1.08, 7.53, 3.17], [7.08, 10.03, 9.45], [10.0, 0.5, 1.81], [2.28, 9.58, 9.26], [8.99, 7.8, 7.08], [5.32, 1.95, 8.54], [2.02, 0.28, 2.77], [9.92, 5.59, 3.32], [4.91, 10.24, 5.46], [0.74, 7.56, 9.78], [8.55, 0.67, 8.17], [10.19, 5.76, 9.19], [5.6, 7.47, 5.55], [5.9, 8.35, 2.98], [7.41, 0.6, 1.21], [0.15, 5.71, 0.72], [2.41, 10.08, 5.7], [2.85, 6.08, 10.65], [3.5, 1.99, 5.01], [0.34, 2.95, 0.52], [0.35, 9.82, 4.22], [2.21, 8.55, 0.47], [4.93, 4.86, 7.2], [10.44, 8.71, 0.59], [6.3, 7.54, 8.05], [8.68, 8.01, 9.67], [7.99, 3.7, 9.85], [4.61, 8.3, 10.34], [1.3, 0.31, 10.99], [6.61, 2.4, 3.24], [2.89, 2.76, 10.66], [8.87, 3.44, 1.2], [9.62, 10.29, 6.35], [3.76, 6.88, 2.13], [4.37, 4.69, 4.35], [4.21, 0.47, 0.42], [4.69, 10.45, 8.18], [1.38, 5.89, 7.78], [6.94, 1.22, 6.16], [10.9, 9.33, 8.36], [1.01, 2.51, 2.98]], "Ta": [[7.45, 4.48, 0.21], [2.04, 8.46, 4.54], [2.86, 7.8, 9.7]], "Zr": [[7.34, 6.82, 6.38], [10.95, 4.11, 2.17], [2.02, 1.78, 1.05], [9.34, 4.52, 5.03], [8.74, 10.11, 0.88], [0.1, 0.51, 3.45], [1.92, 6.72, 1.45], [7.57, 7.35, 2.34], [10.03, 6.9, 10.82], [6.64, 7.87, 10.01], [4.91, 6.6, 3.72], [10.92, 7.04, 7.76], [0.49, 9.7, 10.39], [4.94, 8.85, 7.0], [6.43, 0.34, 8.04], [2.75, 3.61, 3.75], [3.57, 0.07, 4.29], [8.39, 1.86, 2.6], [8.79, 9.62, 8.26], [5.38, 1.63, 1.6], [9.02, 1.1, 6.15], [0.53, 10.31, 6.59], [3.04, 5.48, 6.73]]}}, "density": {"method": "The volume that VASP's r²SCAN+rVV10 gave after the learned potential's quench.", "known_error": "It was 4% from the measured density (root mean square) in 45 oxide glasses and dense films.", "g_per_cm3": 5.91}, "thermal_conductivity": {"method": "Calculated by the harmonic theory of Allen and Feldman, in r²SCAN+rVV10 without spin, by our plane-wave PAW DFT code. That relaxed the cell's atoms again at its volume, to 0.003 eV/Å, and found its force constants by perturbation theory, at 500 eV and Γ. They were interpolated to 4×4×4 wavevectors, with the long-ranged forces of the Born charges. A mode's diffusivity sums its couplings to the others by the heat flux, and we gave that sum's delta function a Gaussian's standard deviation of 1 meV, which is four spacings of the lower half of the modes. The modes have Bose–Einstein statistics, and the structure is frozen at every temperature. Anharmonicity, the long free paths of sound waves, any electrons' heat and a film's interfaces are left out.", "known_error": "It usually reads low, and it failed its check on films. For about 55 bulk oxide glasses at room temperature, it gave a median 0.8 of the measured value, and 0.65 to 1.1 for eight in ten. About a quarter of those were measured as diffusivities, which we multiplied by our own heat capacities. For 19 oxide and nitride films the median was 0.8 too, but that range was 0.5 to 1.6, and it predicted the changes between one laboratory's films no better than assuming none. In–Zn and In–Ga–Zn oxides read 0.45 to 0.75, and no oxide of Hf or Zr could be checked. Other temperatures are nearly unchecked, and the cold values can be much lower still, as Si₃N₄'s was at 100 K.", "at_300_k_w_per_m_k": 0.884, "along_x_y_and_z_at_300_k_w_per_m_k": [0.901, 0.889, 0.861], "by_temperature_w_per_m_k": {"100 K": 0.451, "150 K": 0.625, "200 K": 0.745, "250 K": 0.827, "300 K": 0.884, "400 K": 0.951, "500 K": 0.988, "600 K": 1.01}}, "dielectric_response": {"method": "Perturbation theory in r²SCAN+rVV10 by our DFT code, on a shifted 2×2×2 mesh, with the ions' part from the harmonic modes at Γ. One soft mode can dominate that part in a cell.", "known_error": "These weren't themselves checked against measurements. In 356 oxide cells both constants were a median 2% above those of a method in VASP, whose static constant erred by about 25% against measured oxides. That one was 1.6 to 1.8 times too high for five of nine films with much La or Zr, and only 0.4 to 0.6 of the four highest measured constants, those of Nb₂O₅, SrTa₂O₆, LaLuO₃ and a bismuth borate.", "electronic_dielectric_constant": 4.49, "static_dielectric_constant": 25.6, "mean_born_charges_e": {"La": 4.26, "O": -2.6, "Ta": 5.76, "Zr": 5.17}}, "run_times": ["r²SCAN+rVV10 relaxation, perturbation theory with a field and Allen–Feldman sums in our DFT code (102 atoms): 573 s on 16 vCPUs (AMD EPYC)."]}